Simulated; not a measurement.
{"formula": "C8H10N14O4", "space_group": "P-1", "property": "Bader charges", "method": {"name": "r²SCAN+rVV10, with Bader's analysis of the density", "program": "our DFT code", "known_error": "In our tests on over 100 crystals, our DFT code's and VASP's mean charges of an element differed by 0.01 e in the median, and by about 0.3 e at most, in perchlorates, where our DFT code's match a calculation with all the electrons."}, "notes": ["Sites are numbered by element in the order of the structure's list, and are given only where an element's atoms differ by 0.05 e or more.", "A Bader charge is not an oxidation state: in a salt it's usually smaller, and in an alloy it also counts how the atoms share the space.", "Our own script averages the atoms' charges, and gives any maximum of the density on a bond between two like atoms of a non-metal or metalloid to those atoms.", "The remaining notes are on the crystal's structure and ground state.", "In a crystal of molecules, the gap in r²SCAN+rVV10 was typically 35 to 45% narrower than by G₀W₀ in our tests."], "values": {"mean_charges_e": {"C": 0.89, "H": 0.37, "O": -0.49, "N": -0.63}, "charges_of_unlike_sites_e": {"C1": 1.04, "C2": 0.53, "C3": 0.96, "C4": 1.05, "H1": 0.42, "H2": 0.22, "H3": 0.57, "H4": 0.45, "H5": 0.18, "N1": -0.69, "N2": -0.99, "N3": -0.81, "N4": -0.84, "N5": -0.64, "N6": -0.77, "N7": 0.29}, "mean_basin_volumes_Å3": {"C": 7.9, "H": 3.7, "O": 16.3, "N": 12.4}}, "structure": {"cell": {"a": 5.385, "b": 6.508, "c": 10.47, "alpha": 83.05, "beta": 77.88, "gamma": 72.41}, "sites": [["C", "2i", 0.0295, 0.2342, 0.0168], ["C", "2i", 0.0418, 0.9385, 0.5548], ["C", "2i", 0.3099, 0.8347, 0.5096], ["C", "2i", 0.3973, 0.2902, 0.9108], ["H", "2i", 0.0337, 0.5186, 0.2328], ["H", "2i", 0.1716, 0.7787, 0.9615], ["H", "2i", 0.1763, 0.1008, 0.2463], ["H", "2i", 0.1973, 0.2678, 0.7068], ["H", "2i", 0.456, 0.6725, 0.1684], ["O", "2i", 0.2776, 0.3877, 0.4747], ["O", "2i", 0.4092, 0.6563, 0.6983], ["N", "2i", 0.0442, 0.3188, 0.7824], ["N", "2i", 0.1541, 0.284, 0.8961], ["N", "2i", 0.1676, 0.0291, 0.345], ["N", "2i", 0.1879, 0.212, 0.1005], ["N", "2i", 0.3819, 0.8917, 0.3833], ["N", "2i", 0.4223, 0.2454, 0.0334], ["N", "2i", 0.4934, 0.6917, 0.5813]], "relaxed_in": "r²SCAN+rVV10", "starting_structure": "a measured one from the Crystallography Open Database"}, "ground_state": {"method": "r²SCAN+rVV10", "program": "our DFT code", "energy_above_hull_meV_per_atom": 472, "magnetic_order": "none"}, "run_times": {"this_property": ["Our DFT code, r²SCAN+rVV10 single point with Bader charges (36 atoms, 126 k-points): 29 s on 16 vCPUs (AMD EPYC)."]}}